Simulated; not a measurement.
{"formula": "C7H8Br3N", "space_group": "P2_1/c", "property": "orbital make-up of the electronic states", "method": {"name": "r²SCAN+rVV10, with Löwdin's projections of the states", "program": "our DFT code", "known_error": "In our tests on 61 crystals, our DFT code and VASP agreed within 0.05 eV on a centre and 1 point on a share nine times in ten, but another choice of orbitals often changes a share by 10 to 60% of itself, and typically moves a centre by 0.1 eV, or by 0.3 for an early metal's d and 0.7 for a metal's p."}, "notes": ["Our DFT code projects the states on free atoms' orbitals, made orthogonal by Löwdin's method, and our own script averages over energy, so counts and shares are approximate.", "A shell's centre is the mean energy of the middle 80% of its filled states, over all its element's atoms, and its marks are the means around their 10% and 90% points. Its count includes its share of the bonds, so a formally empty shell has one too.", "Energies are from the valence-band top, and states are counted down to −12 eV. A shell may have gaps between its marks, so its centre is a mean and needn't be a level. Weight in a distant band can pull a mark far out, and the centre too.", "The shares of the highest filled and the lowest empty state are means over any states that are degenerate with them. Those within 0.3 eV can differ, since a flatter band nearby can outweigh that state.", "The rest of the states lies in shells that aren't named, such as most elements' outer s, or in no orbital, as between the atoms.", "These states are calculated without spin–orbit coupling, which would split Br 4p.", "The remaining notes are on the crystal's structure and ground state.", "In a crystal of molecules, the gap in r²SCAN+rVV10 was typically 35 to 45% narrower than by G₀W₀ in our tests."], "caution": "Some of these results are doubtful; see the notes after them.", "structure": {"cell": {"a": 7.406, "b": 14.937, "c": 8.618, "beta": 98.84}, "sites": [["C", "4e", 0.0046, 0.1769, 0.3296], ["C", "4e", 0.1061, 0.609, 0.2412], ["C", "4e", 0.1998, 0.166, 0.3933], ["C", "4e", 0.2473, 0.7224, 0.7016], ["C", "4e", 0.2906, 0.6258, 0.2897], ["C", "4e", 0.3048, 0.6285, 0.6846], ["C", "4e", 0.3619, 0.7105, 0.2703], ["H", "4e", 0.0177, 0.1911, 0.8971], ["H", "4e", 0.0478, 0.5439, 0.2577], ["H", "4e", 0.2115, 0.5902, 0.5997], ["H", "4e", 0.2618, 0.1119, 0.3359], ["H", "4e", 0.2755, 0.2284, 0.3941], ["H", "4e", 0.3792, 0.573, 0.3441], ["H", "4e", 0.445, 0.623, 0.6618], ["H", "4e", 0.5048, 0.725, 0.3108], ["N", "4e", 0.0701, 0.742, 0.6531], ["Br", "4e", 0.2145, 0.1318, 0.6176], ["Br", "4e", 0.2317, 0.0945, 0.9929], ["Br", "4e", 0.3006, 0.5683, 0.8875]], "relaxed_in": "r²SCAN+rVV10", "starting_structure": "a measured one from the Crystallography Open Database"}, "values": {"filled_shells": {"C 2p": {"electrons_per_atom": 2.7, "centre_eV": -5.28, "lower_mark_eV": -8.9, "upper_mark_eV": -2.0}, "H 1s": {"electrons_per_atom": 0.6, "centre_eV": -6.01, "lower_mark_eV": -10.0, "upper_mark_eV": -3.4}, "N 2p": {"electrons_per_atom": 3.4, "centre_eV": -7.02, "lower_mark_eV": -11.0, "upper_mark_eV": -2.7}, "Br 4p": {"electrons_per_atom": 5.3, "centre_eV": -1.23, "lower_mark_eV": -4.3, "upper_mark_eV": -0.1}}, "shares_within_0.3_eV_of_the_valence_band_top_percent": {"Br 4p": 92, "C 2p": 6, "the rest": 2}, "shares_within_0.3_eV_of_the_conduction_band_bottom_percent": {"C 2p": 61, "N 2p": 20, "Br 4p": 13, "H 1s": 1, "the rest": 5}, "shares_of_the_highest_filled_state_percent": {"Br 4p": 92, "C 2p": 6, "the rest": 1}, "shares_of_the_lowest_empty_state_percent": {"C 2p": 58, "N 2p": 21, "Br 4p": 15, "H 1s": 1, "the rest": 5}}, "ground_state": {"method": "r²SCAN+rVV10", "program": "our DFT code", "energy_above_hull_meV_per_atom": 160, "magnetic_order": "none"}, "notes_on_the_results": {"notes": ["What a shell has below the lowest energy that is counted, as in the 2s bands of N, O and F, is left out, so its count can be short. That limit may run through a band here, so the marks and centres of N 2p may depend on it."]}, "run_times": {"this_property": ["Our DFT code, r²SCAN+rVV10 single point with density of states (76 atoms, 36 k-points, 224-point k-mesh for the density of states): 5.0 min on 16 vCPUs (Intel Xeon)."]}}